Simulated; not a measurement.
{"formula": "Ca2Al2SiO7", "space_group": "P2_1", "property": "lattice thermal conductivity", "of": {"temperature_K": 300}, "method": {"name": "the phonons' Boltzmann equation with three-phonon, four-phonon and isotope scattering, and wave-like tunnelling between branches, on forces from r²SCAN", "program": "The DFT code, phono3py 4.13 and FourPhonon 1.3, with our own scripts for the force constants", "known_error": "In our test of r²SCAN near 300 K on 7 crystals with such strongly damped phonons, it was typically a factor of 1.4 from the measured value, and mostly too low."}, "notes": ["The crystal is taken as perfectly ordered, and any mixing of its elements on one kind of site, as in a solid solution, would usually lower the conductivity, and greatly if their masses differ widely.", "The conductivity is a mean over directions, for the perfect lattice as it is at 0 K, whether or not that survives to this temperature.", "The force constants were fitted to the forces in 142 randomly displaced supercells, with Born charges found by perturbation theory with r²SCAN.", "The strongest bonds set the cubic forces' share, which says little of a loosely held atom.", "The carriers' medians are weighted by the heat that each mode carries, and that of the free path needn't be the product of the other two. These medians follow whichever modes still carry the heat, so more scattering can raise them.", "Branches are counted from the lowest at each wavevector.", "The phonons' mesh has 225 wavevectors, and a listed mode's share of the heat is that of all its equivalent wavevectors together. The modes nearest Γ also stand for the longer waves that the mesh misses, so their shares, and those of the lowest frequencies, depend on the mesh. The four-phonon rates are sampled at random, so the lifetime and share of a mode that is scattered mostly that way can be far off.", "Tunnelling between branches is in the conductivity, and is left out of the shares of the heat and of the medians.", "An element's sites are numbered in the order in which the structure lists them.", "Wavevectors q are in the reciprocal axes of the conventional cell.", "The remaining notes are on the crystal's structure and ground state.", "The gap in r²SCAN is typically 20 to 30% too narrow, by our tests."], "caution": "Some of these results are doubtful; see the notes after them.", "structure": {"cell": {"a": 5.044, "b": 7.674, "c": 7.698, "beta": 90.76}, "sites": [["Ca", "2a", 0.0042, 0, 0.3974], ["Ca", "2a", 0.0213, 0.32, 0.0721], ["Al", "2a", 0.4626, 0.5251, 0.8938], ["Al", "2a", 0.4982, 0.6662, 0.256], ["Si", "2a", 0.4472, 0.8114, 0.6068], ["O", "2a", 0.1978, 0.0247, 0.1119], ["O", "2a", 0.236, 0.3097, 0.3968], ["O", "2a", 0.2996, 0.7491, 0.425], ["O", "2a", 0.3023, 0.3338, 0.8216], ["O", "2a", 0.3077, 0.5741, 0.0902], ["O", "2a", 0.3105, 0.0008, 0.6441], ["O", "2a", 0.3204, 0.6832, 0.7535]], "relaxed_in": "r²SCAN", "starting_structure": "a calculated one from the Alexandria database"}, "values": {"conductivity_W_per_m_K": 2.0, "conductivity_by_axis_W_per_m_K": {"a": 1.5, "b": 2.3, "c": 2.1}, "isotopically_pure_conductivity_W_per_m_K": 2.0, "conductivity_in_100_nm_grains_W_per_m_K": 1.8, "conductivity_by_axis_within_one_100_nm_grain_W_per_m_K": {"a": 1.4, "b": 2.0, "c": 2.0}, "frequency_below_which_heat_is_carried_in_100_nm_grains_cm-1": {"50%": 98, "90%": 421}, "percent_of_heat_by_the_lowest_three_branches_in_100_nm_grains": 45, "lattice_thermal_diffusivity_mm2_per_s": 0.86, "isochoric_heat_capacity_MJ_per_m3_K": 2.29, "heat_carriers": {"median_free_path_nm": 4.1, "median_speed_km_per_s": 3.1, "median_lifetime_ps": 1.3, "percent_of_heat_capacity_that_carries_half_the_heat": 1.0}, "frequency_below_which_heat_is_carried_cm-1": {"50%": 87, "90%": 393}, "percent_of_heat_by_frequency_cm-1": {"0 to 100": 58, "100 to 200": 17, "200 to 300": 8, "300 to 400": 8, "400 to 500": 4, "500 to 600": 1, "over 600": 5}, "percent_of_heat_by_branch": {"1": 9, "2": 32, "3": 11, "4": 5, "5": 6, "6": 2, "7 to 72": 35}, "modes_that_carry_the_most_heat": [{"branch": 2, "at": "q = (0, 1/5, 0)", "equivalent_wavevectors": 2, "frequency_cm-1": 43, "speed_km_per_s": 4.7, "lifetime_ps": 18, "percent_of_heat": 8.2}, {"branch": 2, "at": "q = (0, 0, 1/5)", "equivalent_wavevectors": 2, "frequency_cm-1": 43, "speed_km_per_s": 4.7, "lifetime_ps": 13, "percent_of_heat": 5.5}, {"branch": 2, "at": "q = (1/9, 1/5, 0)", "equivalent_wavevectors": 4, "frequency_cm-1": 52, "speed_km_per_s": 4.3, "lifetime_ps": 6.6, "percent_of_heat": 4.0}, {"branch": 2, "at": "q = (1/9, 0, −1/5)", "equivalent_wavevectors": 2, "frequency_cm-1": 51, "speed_km_per_s": 4.3, "lifetime_ps": 8.9, "percent_of_heat": 2.6}, {"branch": 1, "at": "q = (1/9, 1/5, 0)", "equivalent_wavevectors": 4, "frequency_cm-1": 50, "speed_km_per_s": 4.1, "lifetime_ps": 4.8, "percent_of_heat": 2.6}, {"branch": 2, "at": "q = (1/9, 1/5, −1/5)", "equivalent_wavevectors": 4, "frequency_cm-1": 60, "speed_km_per_s": 4.0, "lifetime_ps": 5.3, "percent_of_heat": 2.5}, {"branch": 3, "at": "q = (1/9, 0, 0)", "equivalent_wavevectors": 2, "frequency_cm-1": 55, "speed_km_per_s": 7.3, "lifetime_ps": 2.8, "percent_of_heat": 2.3}, {"branch": 2, "at": "q = (1/9, 0, 1/5)", "equivalent_wavevectors": 2, "frequency_cm-1": 52, "speed_km_per_s": 4.4, "lifetime_ps": 7.5, "percent_of_heat": 2.3}], "heat_capacity_weighted_anharmonic_linewidth_percent_of_frequency": 4.2, "cubic_forces_at_classical_thermal_displacements_percent_of_harmonic": 14, "four_phonon_percent_of_heat_carrying_phonons_scattering": 19, "tunnelling_percent_of_conductivity": 37}, "ground_state": {"method": "r²SCAN", "program": "dft", "energy_above_hull_meV_per_atom": 0, "magnetic_order": "none"}, "notes_on_the_results": {"notes": ["The conductivity would be 22% higher without four-phonon scattering, and unchanged in the relaxation-time approximation.", "Our own correction for the longest sound waves, which phono3py's mesh samples poorly, gives 10% of the conductivity.", "The grains' walls are taken to scatter every phonon. The conductivity in grains includes 0.74 W/(m K) of tunnelling, which was calculated again with the walls' scattering added to the modes' widths. The values by axis within one grain include tunnelling.", "Tunnelling isn't calculated again for the mean values without four-phonon scattering and with one isotope of each element, but is held at 0.73 W/(m K).", "By the fitted force constants, the lowest optical mode at Γ is 83 cm⁻¹, with 50% of its kinetic energy on O (21% on O6) and 47% on Ca (33% on Ca2 and 15% on Ca1); and the lowest mode of the waves that double the cell, at q = (0, 1/2, 0), is 50 cm⁻¹, with 48% of its kinetic energy on O (11% on O5), 36% on Ca (21% on Ca2 and 15% on Ca1) and 11% on Al. A mode can be low because its atoms are heavy, so these shares needn't show which atom is held most loosely.", "At 300 K its phonons are strongly damped. Heat then also shifts their frequencies, which is left out, and can change the value by a third or more.", "A separate calculation of its harmonic spectrum, by frozen waves, found no imaginary mode at its own wavevectors.", "The remaining notes are on the crystal's structure and ground state.", "Learned potentials relaxed some other structures of this formula and put them higher, and DFT didn't calculate them, so one may still be lower."]}, "run_times": {"this_property": ["Drawing of randomly displaced supercells: 5 s on 4 vCPUs (AMD EPYC).", "r²SCAN single point, 140 runs: from 6 s (72 atoms, 6 k-points) to 23 s (120 atoms, 6 k-points) on 16 vCPUs, summing to 26 min.", "r²SCAN single point, 6 runs (96 atoms, 2 k-points): 14 to 18 s each on 4 vCPUs (AMD EPYC), summing to 91 s.", "r²SCAN DFPT permittivity and Born charges with their ground state (24 atoms, 45 k-points, further k-points of its own for the field's response): 17 s on 16 vCPUs (AMD EPYC).", "phono3py and FourPhonon, phonon Boltzmann transport with three-phonon scattering and randomly sampled four-phonon processes, after a fit of force constants to given forces (24 atoms, 225 three-phonon q-points): 22 min on 16 vCPUs (AMD EPYC).", "Together these used 13 vCPU-hours."]}}